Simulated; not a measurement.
{"formula": "ZrCu3Zn", "space_group": "P2_1/m", "property": "relaxed structure and formation energy", "method": {"name": "r²SCAN", "program": "dft", "known_error": "On alloys and other crystals with few anions or none in our tests, it missed measured formation enthalpies by 0.05 eV per atom and volumes by 1.5% on average. Its competing phases and elements may have used any of our builds. Put on one zero, their energies agreed within 0.13 meV per atom in nine of ten, but about one magnetic run in fifty ended in another state."}, "notes": ["A learned potential took the relaxation's first steps, and DFT finished it. No distortion of lower symmetry was looked for, except any that an order of spins or orbitals brings, so the crystal may be unstable against one.", "The hull is built from a list of measured and predicted phases of these elements, in the same method. Most of those were relaxed by a learned potential and then loosely by DFT, which in a few left the potential's cell as it was.", "In our tests the cohesive energies of 22 transition metals missed by 0.4 eV per atom on average, and a compound carries its elements' errors in proportion.", "The states at the Fermi level are averaged over about 0.1 eV.", "A label such as Cu1 counts that element's sites, in the structure's order.", "The formation energy is relative to ω-Zr (lower in r²SCAN than its usual form), fcc Cu and hcp Zn.", "Our list of phases has no other structure of this formula, so none was compared."], "structure": {"cell": {"a": 5.488, "b": 4.112, "c": 6.662, "beta": 109.23}, "sites": [["Zr", "2e", 0.1846, 0.25, 0.1968], ["Cu", "2e", 0.1592, 0.25, 0.7835], ["Cu", "2e", 0.4883, 0.25, 0.6186], ["Cu", "2e", 0.635, 0.25, 0.0233], ["Zn", "2e", 0.8092, 0.25, 0.435]], "relaxed_in": "r²SCAN", "before_relaxation": {"source": "a calculated one from the Alexandria database", "space_group": "P2_1/m", "cell": {"a": 5.493, "b": 4.182, "c": 6.77, "beta": 109.26}, "sites": [["Zr", "2e", 0.1851, 0.25, 0.1944], ["Cu", "2e", 0.1566, 0.25, 0.7852], ["Cu", "2e", 0.4889, 0.25, 0.6169], ["Cu", "2e", 0.6376, 0.25, 0.0205], ["Zn", "2e", 0.8113, 0.25, 0.4328]]}}, "values": {"formation_energy_eV_per_atom": -0.16, "energy_above_hull_meV_per_atom": 46, "cohesive_energy_eV_per_atom": 3.93, "band_gap_eV": 0.0, "states_at_fermi_level_per_eV_per_atom": 0.45, "unenhanced_sommerfeld_coefficient_mJ_per_K2_per_mol_of_atoms": 1.06, "density_g_per_cm3": 8.12, "volume_Å3_per_atom": 14.2, "magnetic_order": "none", "dimensions_of_bonding": 3, "is_polar": false, "nearest_neighbours_Å": {"Cu–Cu": 2.4, "Cu–Zn": 2.45, "Zr–Cu": 2.71}, "neighbours": {"Zr": "10 Cu at 2.71 to 3.05 Å, 4 Zn (1 at 2.99, 2 at 3.19 and 1 at 3.27 Å) and 2 Zr at 3.42 Å", "Cu1": "4 Cu (1 at 2.40, 2 at 2.49 and 1 at 2.57 Å), 3 Zn (1 at 2.48 and 2 at 2.56 Å) and 3 Zr (1 at 2.71 and 2 at 2.82 Å)", "Cu2": "4 Cu (1 at 2.40, 1 at 2.55 and 2 at 2.62 Å), 3 Zn (1 at 2.45 and 2 at 2.58 Å) and 3 Zr (2 at 2.74 and 1 at 2.76 Å)", "Cu3": "6 Cu (4 at 2.49, 1 at 2.55 and 1 at 2.57 Å), 1 Zn at 2.59 Å and 4 Zr (1 at 2.85, 2 at 2.88 and 1 at 3.05 Å)", "Zn": "7 Cu at 2.45 to 2.59 Å, 2 Zn at 2.86 Å and 4 Zr (1 at 2.99, 2 at 3.19 and 1 at 3.27 Å)"}, "lowest_mixture_of_other_formulas": [{"formula": "Zr14Cu51", "space_group": "P-6", "share_of_atoms": 0.451, "formation_energy_eV_per_atom": -0.176, "structure_is_from": "the Materials Project"}, {"formula": "Zr6Cu7Zn16", "space_group": "Fm-3m", "share_of_atoms": 0.282, "formation_energy_eV_per_atom": -0.281, "structure_is_from": "the Materials Project"}, {"formula": "ZrCu4Zn", "space_group": "F-43m", "share_of_atoms": 0.267, "formation_energy_eV_per_atom": -0.177, "structure_is_from": "Alexandria"}], "energy_above_that_mixture_meV_per_atom": 46}, "notes_on_the_results": {"notes": ["No lower state came from starting with parallel or opposed spins."]}, "run_times": {"relaxation_and_ground_state": ["The learned potential PET-MAD, first guess at the structure, which DFT may not use (10 atoms): 16 s on 4 vCPUs (AMD EPYC).", "r²SCAN single point, 4 runs (10 atoms): from 13 s (240 k-points, light settings) to 15 s (72 k-points, spin-polarised) on 4 vCPUs (AMD EPYC), summing to 55 s.", "r²SCAN single point, 9 runs: from 9 s (10 atoms, 240 k-points, spin-polarised, light settings) to 22 s (20 atoms, 120 k-points, spin-polarised, light settings) on 16 vCPUs (AMD EPYC), summing to 2.4 min.", "r²SCAN relaxation (10 atoms, 294 k-points, 6 steps): 21 s on 16 vCPUs (AMD EPYC).", "r²SCAN single point with band energies (10 atoms, 300 k-points, bands at 458 k-points): 14 s on 16 vCPUs (AMD EPYC).", "Together these used 52 vCPU-minutes."]}}